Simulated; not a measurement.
{"formula": "K3NaTh2O6", "space_group": "C2/c", "property": "point defect", "of": {"defect": "Na vacancy"}, "method": {"name": "DD-RSH-CAM supercell at one k-point, with the atoms held where r²SCAN left them after a search in PBEsol, and corrected for its size", "program": "VASP 6.6.1, with our DFT code for the band gap and the permittivities, and pydefect 0.10.1 for the correction"}, "notes": ["Charges from +1 to −1 were calculated, in a supercell of 72 atoms whose images lie 10.9 Å apart. There, at one mean-value k-point, away from Γ, VASP relaxed eight defect structures with PBEsol, and then, with r²SCAN, the best at each charge that the defect held. A relaxation stops, often at its first step in the second functional, once it is predicted to gain under 4 meV more in the first or 8 meV in the second, and that gain is counted. One that runs out of steps may have up to 50 meV left. The size correction (after Kumagai and Oba) uses a static permittivity of 8.9 to 14.8 by axis.", "Only the nearest neighbours are listed, so longer bonds may be left out.", "The remaining notes are on the crystal's structure and ground state.", "The gap in r²SCAN is typically 20 to 30% too narrow, by our tests.", "With spin–orbit coupling a gap in r²SCAN is usually too narrow, so it needn't be nearer the real one than the gap without."], "caution": "Some of these results are doubtful; see the notes after them.", "structure": {"cell": {"a": 6.292, "b": 10.904, "c": 12.613, "beta": 99.54}, "sites": [["K", "4c", 0.25, 0.25, 0], ["K", "8f", 0.2326, 0.0776, 0.4998], ["Na", "4e", 0, 0.9164, 0.25], ["Th", "4e", 0, 0.2506, 0.25], ["Th", "4e", 0, 0.5833, 0.25], ["O", "8f", 0.0991, 0.4166, 0.1517], ["O", "8f", 0.151, 0.2671, 0.6521], ["O", "8f", 0.1503, 0.0995, 0.1527]], "relaxed_in": "r²SCAN", "starting_structure": "a measured one from the Crystallography Open Database"}, "values": {"host_band_gap_eV": 7.06, "stable_charges": [1, 0, -1], "further_charges_may_be_stable": true, "transition_levels": [{"charges": "+1/0", "above_valence_band_eV": 1.53, "below_conduction_band_eV": 5.52}, {"charges": "0/-1", "above_valence_band_eV": 1.79, "below_conduction_band_eV": 5.27}]}, "ground_state": {"method": "r²SCAN", "program": "our DFT code", "energy_above_hull_meV_per_atom": 3, "magnetic_order": "none"}, "notes_on_the_results": {"notes": ["VASP then ran DD-RSH-CAM on four of the defect's structures and on the perfect cell, with the atoms held. Those are the states that were stable in r²SCAN or might become so, and the hybrid hasn't tested any other charge. The valence-band top is the perfect cell's highest level, moved by r²SCAN's step from its k-point to the true top, and the gap of 7.1 eV is DD-RSH-CAM's by our DFT code. These values leave out spin–orbit coupling, which narrows the ground state's gap by 0.22 eV. DD-RSH-CAM's share of exact exchange falls from 100% at short range to 31% at long range, which is the inverse of the crystal's electronic permittivity, and is half way between at 0.4 Å. Where a band edge is made of f levels, DD-RSH-CAM's gap can be far too wide. In our tests of CeO₂ and ThO₂, whose f shells are empty, it is 5.0 and 7.3 eV, where HSE06 gives 3.6 and 6.1.", "As the Fermi level rises through the gap, the defect's charge goes from +1 to 0, then −1. (+1/0) lies 1.53 eV above the valence-band top and 5.52 eV below the conduction-band bottom. (0/−1) lies 1.79 eV above the valence-band top and 5.27 eV below the conduction-band bottom.", "Counting from the valence-band top, the study from r²SCAN's energies, in HSE06's gap of 5.3 eV, has (0/−1) at 1.10 eV. That puts (0/−1) 4.16 eV below HSE06's conduction-band bottom. That study's energy at a charge of 0 isn't plain r²SCAN's, whose self-interaction tends to spread a carrier. The trapped hole's energy is taken from its orbital, as calculated in the same structure without that carrier.", "At a charge of −1, its 6 nearest O (at first 2.61 Å away) move about 0.15 Å outwards. At a charge of 0, with one unpaired electron and 85% of the atoms' spin on two O, its 6 nearest O (at first 2.61 Å away) move about 0.2 Å outwards. At a charge of +1, one O atom nearby moves 1.0 Å towards the site, and then has 1 O at 1.51 Å, while one other O atom moves 0.9 Å towards the site.", "At a charge of 0, DD-RSH-CAM leaves a force of 1.6 eV/Å, net of any in the perfect cell, on an atom, so that state might gain up to some tenths of an eV by relaxing. With self-interaction taken out, the study in r²SCAN traps a hole 1.10 eV from the valence-band top, at a charge of 0. Methods can differ by half an eV or more on such a carrier, even on one structure.", "No starting structure put a second hole into the first one's distortion, so a state with two may lie lower than any here, which would deepen its level or add one.", "In the study in r²SCAN, the last hole at a charge of +1 is bound hardly more deeply, if at all, than one that traps itself in the perfect crystal, which gains 0.57 eV with its self-interaction avoided. So it may belong or pass to the host, and that charge may not be stable."], "on_the_method": {"known_error": "This sort of defect wasn't checked systematically, but donors' levels deeper than 0.1 eV were 0.4 eV from measured ones on average, and anion vacancies' 0.2 eV."}}, "run_times": {"this_property": ["Our DFT code, r²SCAN DFPT permittivity and Born charges with their ground state (24 atoms, 30 k-points, further k-points of its own for the field's response): 28 s on 16 vCPUs (AMD EPYC).", "Our DFT code, RPA@r²SCAN dielectric matrix at one q-point with its ground state (24 atoms, 3 k-points, 1,780 empty bands, 150 eV screening cutoff): 1.7 min on 16 vCPUs (Intel Xeon).", "Our DFT code, DD-RSH-CAM single point (24 atoms, 12 k-points): 1.7 min on 16 vCPUs (Intel Xeon).", "Our DFT code, DD-RSH-CAM's screened stand-in single point with band energies (24 atoms, 12 k-points, bands at 1 k-point): 2.5 min on 16 vCPUs (Intel Xeon).", "Our DFT code, r²SCAN single point (24 atoms, 30 k-points): 11 s on 4 vCPUs (AMD EPYC).", "Our DFT code, HSE06 single point with band energies (24 atoms, 12 k-points, bands at 1 k-point): 1.8 min on 16 vCPUs (Intel Xeon).", "Our DFT code, r²SCAN single point with band energies (24 atoms, 50 k-points, bands at 4 k-points): 15 s on 16 vCPUs (Intel Xeon).", "Our DFT code, r²SCAN DFPT Γ-point phonons, permittivity and Born charges with their ground state (24 atoms, 30 k-points, further k-points of its own for the field's response): 64 s on 16 vCPUs (AMD EPYC).", "pydefect, finite-size charge corrections, 15 runs: 2 to 4 s each on 4 vCPUs, summing to 41 s.", "Its runs, timed or not, include those on the perfect crystal, and the semilocal search for the defect's structures."]}}